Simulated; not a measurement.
{"material": "amorphous Ca₀.₇Sc₀.₃O₁.₁₅ on 4H-SiC", "family": "amorphous insulators on GaN and silicon carbide", "design": {"channel": "4H-SiC", "host": "Ca", "guest": "Sc", "share": 0.3, "nitrogen": 0}, "what": "band alignment of amorphous Ca₀.₇Sc₀.₃O₁.₁₅ on 4H-SiC(0001)", "method": "The line-up is the mean of 8 stacks in r²SCAN, and the insulator's edges are the median of 5 vibrating cells in dielectric-dependent PBE0. All were quenched with the learned potential PET-MAD. The channel's edges are HSE06's, with spin–orbit coupling. The code is our DFT code, but for the channel's lattice and spin–orbit shift and the permittivity, which are VASP's. The interfaces are abrupt, with no interlayer. A stack has a gap if r²SCAN gives it over 0.3 eV at its one k-point. The others are averaged in, and the barriers are unsound if they are the majority. VASP is version 6.6.1, in our patched build r9 for the channel, and our patched build r10 for the permittivity. Stacks and cells of the glass are tested by their structures, with limits of our own, and those that fail are left out of the means. A stack fails if no chain of bonds leads through its insulator, if it holds a molecule of N₂, or if it partly crystallised. A cell of the glass fails for either of the last two reasons, and also counts as partly crystallised if neighbouring cations' bond-order vectors q₆ overlap by over 0.5 on average. One with a bond between two anions is also run in r²SCAN on 2×2×2 k-points, and fails unless it has a gap of at least 0.5 eV there. Any that fail several tests are counted under only one. The method's own check against measurements was made without these tests. PET-MAD gives forces in two ways, as the gradient of its energy and by a quicker direct prediction, which needn't agree with it. The glass alone was quenched with the gradient. The stacks, and the glasses in the method's own check against measurements, were quenched with the direct forces. On average, the middles of the stacks' films are 66% as dense as the glass. The optical permittivity is from r²SCAN in VASP.", "check_against_measurements": {"summary": "Barriers for holes were compared with 18 photoemission values from three groups, mostly of simple oxides on GaN. A change of insulator within one group's values was 0.63 eV off, against 1.03 eV for predicting no change, but among the metal oxides alone it was hardly better than predicting no change. Barriers for electrons failed the same check (1.6 eV off, no better than no change), and oxynitrides, the interface's own dipole and the other properties are unchecked.", "properties": {"barrier for holes": {"bar": "missed, with an error in a change of 0.63 eV, where 0.5 was allowed and predicting no change gives 1.03", "least_change_taken_as_resolved": "0.65 eV"}}, "failed": {"barrier for electrons": "an error in a change of 1.63 eV, against a bar of 0.50 and 1.60 for predicting no change"}}, "known_limit": "Against 12 measured cases on GaN and SiC, ten of this method's conduction edges were within about 0.8 eV, as often high as low. MgO's was about 3 eV too low, and that of an oxide of Al and Ti 1.5 eV too high. So a change in the barrier for electrons between insulators was no better than predicting none.", "caveats": ["By our own rule, a cell is partly crystallised if its cations' strongest Bragg peak is over half a perfect crystal's. Glassy ones have 0.15 to 0.4 of it, and some lie between.", "The hybrid's gaps of these glasses can miss those of real films by about 2 eV either way. Silica's is 9.9 eV against a measured 8.9 (Afanas'ev and Stesmans, 2000), and MgO's barriers on GaN are 2.3 eV for holes and 0.1 for electrons, against a measured 1.2 and 2.8 (Supardan and colleagues, 2019)."], "percent_of_stacks_with_a_gap": null, "channel_gap_ev": 3.137, "values": {"electron_barrier_ev": null, "hole_barrier_ev": null, "insulator_gap_ev": 5.492, "density_g_cm3": 3.131, "optical_permittivity": 3.486}, "standard_errors_of_sampling": {"electron_barrier_ev": null, "hole_barrier_ev": null, "insulator_gap_ev": 0.067, "density_g_cm3": 0.013, "optical_permittivity": 0.01}, "tests_of_the_structures": {"stacks": {"calculated": 10, "passed": 8, "split_apart": 2}, "cells_of_the_glass": {"calculated": 6, "passed": 5, "partly_crystallised": 1}}, "definitions": "The barrier for holes is the channel's valence edge less the insulator's, and that for electrons is the insulator's conduction edge less the channel's. By our own rule, the glass's valence edge passes over one filled level for every 20 anions, which in oxides usually puts it 0.2 to 0.7 eV under the highest, and with nitrogen can put it further. Its conduction edge passes over up to as many empty levels that are spread over fewer than ten atoms.", "notes_on_the_results": {"why_null": "Values of percent_of_stacks_with_a_gap, electron_barrier_ev and hole_barrier_ev that aren't known to be sound are left out."}, "run_times": ["r²SCAN and HSE06 on the channel's crystal in our DFT code (8 atoms): 8 s on 16 vCPUs (Intel Xeon).", "melt and quench of the insulator on the channel with PET-MAD, 10 runs (281 atoms): 759 to 2,661 s each on 16 vCPUs (AMD EPYC, Intel Xeon).", "r²SCAN relaxation of the stack in our DFT code, 10 runs (377 atoms): 207 to 1,723 s each on 16 vCPUs (AMD EPYC, Intel Xeon).", "melt, quench and vibrations of the glass with PET-MAD, on its energy's gradient, 6 runs (114 atoms): 3,445 to 3,578 s each on 4 vCPUs (AMD EPYC).", "r²SCAN relaxation of the glass in our DFT code, 6 runs (114 atoms): 87 to 284 s each on 16 vCPUs (AMD EPYC).", "levels of the glass in our DFT code, once with HSE06 and twice with dielectric-dependent PBE0, 6 runs (114 atoms): 298 to 700 s each on 16 vCPUs (AMD EPYC, Intel Xeon)."]}